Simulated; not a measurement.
{"formula": "Y3Rh2Pt", "space_group": "P4/mmm", "property": "plasma frequency and Fermi velocity", "method": {"name": "r²SCAN", "program": "The DFT code and BoltzTraP2 26.3.1", "known_error": "In our tests on 28 metals, its plasma frequencies missed the measured ones by 13% in the median and were mostly too high, most of all in the magnets Fe and FeSn, at 1.7 and 2.6 times the measured."}, "notes": ["BoltzTraP2 interpolated the bands from 385 irreducible k-points. The sums over the Fermi surface are at 300 K, without spin–orbit coupling. The plasma frequency is Drude's, unscreened. All electrons are taken to have one mean free path λ, which isn't calculated. Correlations that make electrons heavier are left out."], "structure": {"cell": {"a": 3.425, "c": 10.397}, "sites": [["Y", "1a", 0, 0, 0], ["Y", "2g", 0, 0, 0.3301], ["Rh", "2h", 0.5, 0.5, 0.1658], ["Pt", "1d", 0.5, 0.5, 0.5]], "relaxed_in": "r²SCAN", "starting_structure": "a calculated one from the Alexandria database"}, "values": {"plasma_frequency_eV": 4.96, "rms_fermi_velocity_1e5_m_per_s": 5.93, "resistivity_times_mean_free_path_1e-16_ohm_m2": 13.8, "lowest_plasma_frequency_eV": 4.41, "highest_plasma_frequency_eV": 5.89, "resistivity_times_mean_free_path_along_best_axis_1e-16_ohm_m2": 11.3, "resistivity_times_mean_free_path_along_worst_axis_1e-16_ohm_m2": 15.6}, "ground_state": {"method": "r²SCAN", "program": "dft", "energy_above_hull_meV_per_atom": 26, "magnetic_order": "none"}, "notes_on_the_results": {"notes": ["The plasma frequency is 4.41 eV in the ab plane and 5.89 along c, with a root mean square of 4.96. On their own k-mesh, these sums have 0.54 states per eV and atom at the Fermi level.", "The resistivity times λ is 15.6 × 10⁻¹⁶ Ω m² in the ab plane and 11.3 along c, with a harmonic mean of 13.8."]}, "run_times": {"this_property": ["r²SCAN single point with band energies, 2 runs (6 atoms, 384 k-points): 14 s (bands at 72 k-points) and 15 s (bands at 180 k-points) on 4 vCPUs (AMD EPYC).", "r²SCAN single point with band energies, 3 runs (6 atoms, 384 k-points): from 7 s (bands at 320 k-points) to 8 s (bands at 385 k-points) on 16 vCPUs (AMD EPYC), summing to 23 s.", "BoltzTraP2, band interpolation and Boltzmann transport, 3 runs (6 atoms, 5 bands): from 10 s (180 irreducible k-points) to 11 s (72 irreducible k-points) on 4 vCPUs (AMD EPYC), summing to 31 s.", "Together these used 10 vCPU-minutes."]}}